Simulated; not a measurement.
{"formula": "LaY2Cu4Ge4", "space_group": "Immm", "property": "Bader charges", "method": {"name": "r²SCAN, with Bader's analysis of the density", "program": "our DFT code", "known_error": "In our tests on over 100 crystals, our DFT code's and VASP's mean charges of an element differed by 0.01 e in the median, and by about 0.3 e at most, in perchlorates, where our DFT code's match a calculation with all the electrons."}, "notes": ["Sites are numbered by element in the order of the structure's list, and are given only where an element's atoms differ by 0.05 e or more.", "A Bader charge is not an oxidation state: in a salt it's usually smaller, and in an alloy it also counts how the atoms share the space.", "Our own script averages the atoms' charges, and gives any maximum of the density on a bond between two like atoms of a non-metal or metalloid to those atoms.", "Electrons between the atoms, as in an electride, count as an atom's unless the density has a maximum there."], "structure": {"cell": {"a": 4.208, "b": 6.791, "c": 14.054}, "sites": [["La", "2a", 0, 0, 0], ["Y", "4j", 0.5, 0, 0.3695], ["Cu", "8l", 0, 0.3121, 0.3302], ["Ge", "4h", 0, 0.1833, 0.5], ["Ge", "4i", 0, 0, 0.2201]], "relaxed_in": "r²SCAN", "starting_structure": "a calculated one from the Open Quantum Materials Database"}, "values": {"mean_charges_e": {"La": 1.45, "Y": 1.68, "Cu": -0.23, "Ge": -0.97}, "charges_of_unlike_sites_e": {"Ge1": -1.13, "Ge2": -0.81}, "mean_basin_volumes_Å3": {"La": 21.2, "Y": 15.3, "Cu": 15.2, "Ge": 22.0}}, "ground_state": {"method": "r²SCAN", "program": "our DFT code", "energy_above_hull_meV_per_atom": 26, "magnetic_order": "none"}, "run_times": {"this_property": ["Our DFT code, r²SCAN single point with Bader charges (11 atoms, 480 k-points): 53 s on 4 vCPUs (AMD EPYC)."]}}